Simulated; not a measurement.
{"formula": "Hf2Ag", "space_group": "I4/mmm", "property": "electron–phonon coupling and superconductivity", "method": {"name": "Harmonic phonons and their coupling to the electrons by linear response in r²SCAN, without spin–orbit coupling, and then the isotropic Eliashberg equations, with an assumed μ* of 0.13, the conventional value (arXiv:cond-mat/9604124), which we take at the phonons' root mean square energy", "program": "dft", "known_error": "In our tests on 39 superconductors it gave 0.3 to 5.5 times the measured transition temperature, and typically 1.3 times, on 20 its λ was typically 1.5 times the value inferred from experiment, and a few metals that hardly superconduct, or don't, got transitions of up to 12 K."}, "notes": ["The mesh of phonons stands for a supercell 12 Å wide. The electrons' smearing of 0.4 eV, with which the phonons were calculated, can hide a weak charge-density wave. For the sums over the Fermi surface, the phonons and their coupling were interpolated onto a much denser mesh.", "A transition temperature of zero means that none was found down to 0.1 K."], "values": {"electron_phonon_coupling_lambda": 0.2, "lambda_by_the_element_that_moves": {"Hf": 0.13, "Ag": 0.07}, "three_lowest_branches_share_of_lambda_percent": 56, "most_strongly_coupled_share_of_the_zone_that_gives_half_of_lambda_percent": 35, "superconducting_temperature_K": 0.0, "superconducting_temperature_at_other_mu_star_K": {"0.10": 0, "0.16": 0}, "superconducting_temperature_anisotropic_K": 0.0, "sommerfeld_coefficient_with_phonon_enhancement_mJ_per_K2_per_mol_of_formula_units": 3.2, "states_of_both_spins_at_fermi_level_per_eV_per_atom": 0.37, "plasma_energy_eV": 3.7, "root_mean_square_fermi_speed_1e6_m_per_s": 0.53, "coupling_weighted_logarithmic_mean_phonon_energy_meV": 10, "coupling_weighted_root_mean_square_phonon_energy_meV": 12, "lambda_times_mean_square_phonon_energy_meV2": 31, "phonon_energy_below_which_half_of_lambda_lies_meV": 11, "highest_phonon_energy_meV": 21}, "structure": {"cell": {"a": 3.206, "c": 11.943}, "sites": [["Hf", "4e", 0, 0, 0.3353], ["Ag", "2a", 0, 0, 0]], "relaxed_in": "r²SCAN", "starting_structure": "a calculated one from the Materials Project"}, "ground_state": {"method": "r²SCAN", "program": "dft", "energy_above_hull_meV_per_atom": 0, "magnetic_order": "none"}, "notes_on_the_results": {"notes": ["With an eighth of the points on the mesh for the Fermi surface, λ comes out within 1%. The density of states on the mesh for the Fermi surface is 6% below the converged one, so λ is probably about as much too low. The figure that is given for the states at the Fermi level is the converged one, and not the mesh's. There were 2 runs, in which the phonons' mesh, the k-points and the Fermi surface's mesh stood for supercells of the following widths. At 12, 36 and 96 Å, the Fermi surface wasn't well resolved, and λ was 0.20. The run at 12, 36 and 143 Å gave this result. The phonons' own mesh wasn't refined. The phonons were calculated directly at none of the wavevectors that would double the primitive cell, so an instability there could be missed."]}, "run_times": {"this_property": ["r²SCAN single point (3 atoms, 147 k-points): 3 s on 4 vCPUs (AMD EPYC 9R45).", "r²SCAN relaxation, 2 runs (3 atoms, 4 steps): 8 s (576 k-points) and 28 s (3,456 k-points) on 4 vCPUs (Intel Xeon 6975P-C).", "r²SCAN DFPT electron–phonon coupling with its ground state, Boltzmann resistivity and Eliashberg equations (3 atoms, 675 k-points, 25-point q-mesh, 12,800-point fine k- and q-mesh): 12 min on 16 vCPUs (AMD EPYC).", "r²SCAN DFPT electron–phonon coupling with its ground state, Boltzmann resistivity and Eliashberg equations (3 atoms, 675 k-points, 25-point q-mesh, 43,200-point fine k- and q-mesh): 8.4 min on 60 vCPUs (Intel Xeon).", "Together these used 12 vCPU-hours."]}}